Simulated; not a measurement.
{"formula": "Rb6Pd3Br4Cl8", "space_group": "Amm2", "property": "band gap", "method": {"name": "HSE06, without phonons or spin–orbit coupling, but for the values that name the coupling", "program": "dft", "known_error": "We have no test on such crystals, and in our tests on nine compounds of Pd, Pt or Ir without moments, none an oxide, fluoride or chloride, HSE06 missed the measured gap by 0.3 eV on average, either way."}, "notes": ["If this gap lies between the filled and the empty d levels of Pd, excitations within that shell can absorb light far below it.", "Coordinates of k are in the reciprocal axes of the conventional cell."], "values": {"band_gap_eV": 2.76, "gap_type": "direct", "valence_top_at": "zone-boundary point k = (0, 1, 0)", "conduction_bottom_at": "zone-boundary point k = (0, 1, 0)", "least_direct_gap_eV": 2.76, "band_gap_with_spin_orbit_eV": 2.71}, "structure": {"cell": {"a": 4.326, "b": 31.913, "c": 9.927}, "sites": [["Rb", "4d", 0, 0.0843, 0.0009], ["Rb", "4d", 0, 0.0858, 0.5], ["Rb", "4d", 0, 0.2448, 0.4893], ["Pd", "2b", 0.5, 0, 0.2509], ["Pd", "4e", 0.5, 0.1674, 0.7468], ["Br", "2b", 0.5, 0, 0.0029], ["Br", "2b", 0.5, 0, 0.4984], ["Br", "4e", 0.5, 0.1692, 0.993], ["Cl", "4e", 0.5, 0.0727, 0.2507], ["Cl", "4e", 0.5, 0.0949, 0.751], ["Cl", "4e", 0.5, 0.1658, 0.5115], ["Cl", "4e", 0.5, 0.2401, 0.7415]], "relaxed_in": "r²SCAN+rVV10", "starting_structure": "a guess, made by putting other elements into another crystal's structure, and relaxing or resizing it with learned potentials"}, "ground_state": {"method": "r²SCAN+rVV10", "program": "dft", "energy_above_hull_meV_per_atom": 1, "band_gap_eV": 1.56, "magnetic_order": "none"}, "notes_on_the_results": {"notes": ["The gap with spin–orbit coupling is HSE06's, less the 0.05 eV that the coupling takes from the gap in r²SCAN on this structure."]}, "run_times": {"this_property": ["HSE06 single point with band energies (21 atoms, 18 k-points, bands at 4 k-points): 46 s on 32 vCPUs (Intel Xeon).", "r²SCAN single point, 2 runs (21 atoms): 29 s (18 k-points) and 46 s (56 k-points) on 4 vCPUs (Intel Xeon).", "r²SCAN single point with band energies (21 atoms, 18 k-points, bands at 36 k-points): 12 s on 16 vCPUs (AMD EPYC).", "r²SCAN single point with band energies (21 atoms, 18 k-points, bands at 4 k-points): 35 s on 4 vCPUs (Intel Xeon).", "r²SCAN+SOC single point with band energies (21 atoms, 18 k-points, with a search for the band edges over many further k-points): 3.7 min on 16 vCPUs (Intel Xeon).", "Together these used 95 vCPU-minutes.", "Of these, the runs added for a study of the band edges with spin–orbit coupling (methods run: r²SCAN, r²SCAN+SOC) used 70 vCPU-minutes.", "A calculation may also rest on runs that weren't added for it."]}}